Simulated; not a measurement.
{"formula": "LaRhBr", "space_group": "R-3m", "property": "optical response and colour of a metal", "method": {"name": "r²SCAN+rVV10", "program": "dft", "known_error": "In our tests on 21 metals, its reflectance near 633 nm missed the measured one by 4 percentage points in the median, but by 19 to 28 in copper, TiN and AuAl₂, and in an earlier test by 38 in VN."}, "notes": ["The spectrum is that of independent particles, without local fields or spin–orbit coupling. The free electrons' damping isn't calculated, but taken as 0.1 eV. The transitions between bands are smeared by 0.1 eV, and their lifetimes, which would smooth peaks and dips, are left out.", "Local fields would change ε most for light polarised perpendicular to its layers. r²SCAN+rVV10 misplaces the f levels of La, so the transitions from or to them are unreliable."], "caution": "Some of these results are doubtful; see the notes after them.", "values": {"unscreened_plasma_energy_of_free_electrons_eV": null, "polarisation_of_plasmon_and_onset": "none, as they are those of the mean ε", "lowest_plasmon_eV": null, "interband_onset_eV": 0.76, "reflectance_percent": {"450 nm": 48, "550 nm": 54, "633 nm": 55, "650 nm": 53}, "permittivity_at_633_nm": {"ε1": -0.05, "ε2": 26}, "dip_in_reflectance": {"wavelength_nm": 490, "reflectance_percent": 44}, "interband_ε2": {"0.5 eV": 0.02, "0.75 eV": 0.93, "1 eV": 5.0, "1.25 eV": 7.8, "1.5 eV": 14, "2 eV": 23, "3 eV": 11, "5 eV": 7.6}, "plasmonic_quality_−ε1/ε2_at_633_nm": 0.0, "colour_CIELAB": {"L*": 78, "a*": 2, "b*": 7, "C*": 7}, "sunlight_absorbed_by_an_opaque_piece_percent": 55, "daylight_through_a_10_nm_film_percent": 30, "width_of_hyperbolic_range_eV": 0.0, "absorption_of_a_small_sphere_in_water_um2_per_um3": {"400 to 700 nm": 17, "700 to 1350 nm": 1.5}, "mean_interband_ε2_from_800_to_2500_nm": 5.5}, "structure": {"cell": {"a": 4.335, "c": 31.447}, "sites": [["La", "6c", 0, 0, 0.0601], ["Rh", "6c", 0, 0, 0.335], ["Br", "6c", 0, 0, 0.2141]], "relaxed_in": "r²SCAN+rVV10", "starting_structure": "a calculated one from the Alexandria database"}, "ground_state": {"method": "r²SCAN+rVV10", "program": "dft", "energy_above_hull_meV_per_atom": 32, "magnetic_order": "none"}, "notes_on_the_results": {"notes": ["A reflectance is a flat surface's at normal incidence, and the colour is that of its mirror reflection in daylight. They and ε are means over polarisations. The film is free-standing, and the sunlight is AM1.5G. The sphere is far smaller than the wavelength, and a value for a range is a mean over photon energy. The dip is the lowest clear local minimum from 390 to 750 nm, and its place is only rough.", "The crystal is so anisotropic that the film is calculated from the whole tensor of ε, and not from its mean. The film's value is the daylight that passes through flat grains which are much wider than the wavelength, averaged over all their orientations, for unpolarised light that falls face on. A single crystal 10 nm thick would pass 23 to 39%, depending on its orientation. A film whose grains are far smaller than its thickness would pass 30%, by Bruggeman's effective medium. We haven't tested either model of the grains against a measured film, and grains of a size between them can give a value outside both.", "In this method it is a semimetal, whose few free carriers depend on how the Fermi level is smeared. Their plasma energy comes out about 0.2 eV, which is too rough to count as a value, and the plasmon gets none either.", "Up to 8 eV, the mean ε₂ of the transitions between bands has local peaks of 29 at 1.9 eV and 7.5 at 5.0 eV. It first reaches 1 at 0.76 eV.", "At 633 nm, by axis, ε is −6.4 + 39i across c and 13 + 0.77i along c. Depending on the polarisation, it reflects 66% across c and 31% along c, a contrast of 35 points.", "Between 0.5 and 5 eV, a small sphere of it in water absorbs with its most prominent peak at 3.34 eV, where its cross-section for each volume is 57 μm² per μm³ and ε is −1.4 + 4.0i for the polarisation that absorbs most. The sphere's plasmon needs ε₁ near −3.5 and a small ε₂.", "From 1.92 eV to 3.23 eV, ε₁ is negative for one polarisation and positive for another, and that is the widest of several such stretches. But to count as hyperbolic it has to be larger in size than ε₂ in both, and no such range is 0.05 eV wide. Within that stretch it comes nearest at 2.20 eV, where ε is −10 + 15i across c and 15 + 3.6i along c.", "The remaining notes are on the crystal's structure and ground state.", "The ground state's bands, in r²SCAN+rVV10, touch or overlap only slightly, and that functional can close a real gap."]}, "run_times": {"this_property": ["r²SCAN+rVV10 single point with independent-particle optics (6 atoms, 242 k-points, 121-point k-mesh for the optics, 117 bands, k·p interpolation between the k-points): 38 s on 4 vCPUs (Intel Xeon)."]}}